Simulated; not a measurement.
{"formula": "YbMgNiH4", "space_group": "P2_13", "property": "electric field gradients and quadrupole couplings", "method": {"name": "r²SCAN", "program": "our DFT code", "known_error": "In our tests on 74 crystals, 83 quadrupole couplings of various elements lay typically 10% from the measured ones, and within 25% four times in five, though small ones can be far off."}, "notes": ["The gradients are for atoms at rest. Vzz is the tensor's principal value of largest size. A coupling is the size of eQVzz/h, for the isotope's tabulated quadrupole moment Q (Stone, IAEA, INDC(NDS)-0833, 2021). A site's number counts its element's sites in the structure's order.", "Spin–orbit coupling is left out, which can move the gradients at and beside Yb. In our tests it moved some heavy elements' by next to nothing, and Bi's in Bi₂Se₃ by over half.", "The gradient at Ni is less sure than the known error says. In our repeats of gradients over 0.3 × 10²¹ V/m² that passed our other checks, our DFT code's and VASP's sizes differed by over a quarter at 17 of 48 sites of Ni and 12 of 44 of Ir, against 4% of all others.", "Our tests had no ²H.", "The remaining notes are on the crystal's structure and ground state.", "r²SCAN binds trivalent Yb too weakly, by about 0.6 eV for each Yb atom beyond its usual error, and divalent YbCl₂ by 0.4, in our tests against measurement.", "r²SCAN puts ytterbium's filled 4f states too high, so the real gap may be much wider than r²SCAN's.", "With spin–orbit coupling a gap in r²SCAN is usually too narrow, so it needn't be nearer the real one than the gap without."], "structure": {"cell": {"a": 6.608}, "sites": [["Yb", "4a", 0.3501, 0.3501, 0.3501], ["Mg", "4a", 0.6585, 0.6585, 0.6585], ["Ni", "4a", 0.0444, 0.0444, 0.0444], ["H", "4a", 0.9069, 0.9069, 0.9069], ["H", "12b", 0.0604, 0.5584, 0.2408]], "relaxed_in": "r²SCAN", "starting_structure": "a calculated one from the Materials Project"}, "values": {"sites": {"Yb": {"Vzz_1e21_V_per_m2": null}, "Mg": {"Vzz_1e21_V_per_m2": 2.45, "asymmetry": 0.0, "Vzz_axis": "along ⟨111⟩", "isotope": "25Mg", "quadrupole_coupling_size_MHz": 11.8, "highest_NQR_line_MHz": 3.54}, "Ni": {"Vzz_1e21_V_per_m2": -2.07, "asymmetry": 0.0, "isotope": "61Ni", "quadrupole_coupling_size_MHz": 8.1, "highest_NQR_line_MHz": 4.05}, "H1": {"Vzz_1e21_V_per_m2": 0.66, "asymmetry": 0.0, "isotope": "2H", "quadrupole_coupling_size_MHz": 0.045, "highest_NQR_line_MHz": 0.034}, "H2": {"Vzz_1e21_V_per_m2": 0.67, "asymmetry": 0.51, "isotope": "2H", "quadrupole_coupling_size_MHz": 0.046, "highest_NQR_line_MHz": 0.041}}}, "ground_state": {"method": "r²SCAN", "program": "our DFT code", "energy_above_hull_meV_per_atom": 24, "magnetic_order": "none"}, "notes_on_the_results": {"notes": ["In 10²¹ V/m², Vzz comes out as +22.7 (asymmetry 0.00) at Yb. That isn't given as a value, since the f shell may be partly filled, and this calculation can't be relied on for which of its orbitals are filled.", "Among the atoms of Mg, Vzz lies along 4 different directions."]}, "run_times": {"this_property": ["Our DFT code, r²SCAN single point with electric field gradients (28 atoms, 128 k-points): 30 s on 4 vCPUs (AMD EPYC)."]}}